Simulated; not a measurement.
{"formula": "CuMnSnS4", "space_group": "Imma", "property": "magnetic moments under pressure", "method": {"name": "r²SCAN, from cells of slightly less and more volume with the shape and atoms relaxed, at 0 K", "program": "dft", "known_error": "In our tests of r²SCAN on three strongly magnetic metals, the net moment's fall with pressure was within 12% of the measured one in two of them, but three times too small in YFe₂, and in 29 crystals whose d ln m/d ln V was 1 or more, another meta-GGA found no magnetic order in half, and typically differed by a factor of two in the rest."}, "notes": ["The values leave out spin–orbit coupling.", "The remaining notes are on the crystal's structure and ground state.", "Without a U, r²SCAN can turn an insulating sulfide or selenide with moments into a metal, as r²SCAN did GaV₄S₈ in our tests, though most such metals had no gap in HSE06 either.", "r²SCAN can give a metal moments that are too large, or that the real one lacks, and can choose the wrong order."], "values": {"log_moment_slope_with_log_volume": 0.55, "hydrostatic_bulk_modulus_GPa": 80.6}, "structure": {"cell": {"a": 7.166, "b": 7.311, "c": 10.295}, "sites": [["Cu", "4e", 0, 0.25, 0.6369], ["Mn", "4c", 0.25, 0.25, 0.25], ["Sn", "4a", 0, 0, 0], ["S", "8h", 0, 0.0164, 0.248], ["S", "8i", 0.2494, 0.25, 0.4942]], "relaxed_in": "r²SCAN", "starting_structure": "a calculated one from the Alexandria database"}, "ground_state": {"method": "r²SCAN", "program": "dft", "energy_above_hull_meV_per_atom": 3, "magnetic_order": "ferromagnetic"}, "notes_on_the_results": {"notes": ["With 2% less and more volume (steps of 0.02 in ln V), and the shape and atoms relaxed, in the same magnetic order, the pressure changes by +1.69 and −1.54 GPa, which is a bulk modulus of 80.6 GPa. Each 1% of volume changes a by 0.36%, b by 0.28% and c by 0.36%.", "The integral of the spin density's size, which is 0.66 μB per atom, changes by −1.11% when squeezed and by +1.11% when stretched, so d ln m/d ln V is 0.55. The net moment changes by −0.001 and +0.001 μB per formula unit."]}, "run_times": {"this_property": ["r²SCAN relaxation in a fixed cell, 8 runs (14 atoms, 7×7×7 k-mesh, spin-polarised): from 27 s (1 step) to 45 s (4 steps) on 16 vCPUs (AMD EPYC), summing to 4.6 min."]}}